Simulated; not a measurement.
{"material": "amorphous Al₆₄Y₁₈Si₁₁Ti₇ oxide", "family": "amorphous high-κ oxides", "design": {"base": "Al", "second": "Si", "second_percent": 11, "third": "Ti", "third_percent": 7, "fourth": "Y", "fourth_percent": 18, "nitrogen": 0}, "nominal_atomic_percent": {"Al": 24.71, "O": 61.39, "Si": 4.25, "Ti": 2.7, "Y": 6.95}, "method": "One cell of this glass, which learned potentials quenched from the melt and DFT then relaxed. One cell's values scatter about the glass's. Springs kept the hot anions from pairing. So fast a quench leaves more disorder than a real glass has, and the composition may really crystallise or unmix. VASP then calculated the cells in r²SCAN+rVV10 at one k-point, without spin. A cell counts as relaxed if no force is over 0.15 eV/Å. A learned potential proposes how the ions follow a strain or a field, and directions in which it slides are pinned. That can leave one cell's modulus a fifth too high. The moduli are Voigt's averages, an upper bound. Neighbours are counted within 1.32 times the cation's usual distance to its three nearest anions, and their means are over the cations. The mean bond length averages each kind of bond's median. The formation energy is from the elements' crystals and molecules, whose runs had their own cutoff and k-meshes, with no correction. The electrons' responses are plain r²SCAN's. The spectrum is of independent electrons on a finer mesh, with the empty bands raised by HSE06's shift. Tauc's line is fitted where α is 30,000 to 100,000 per cm, and no gap is given where it ends well below the cells' lowest transitions. The index is at 633 nm, from ε∞ in a finite field, with that spectrum's dispersion.", "check_against_measurements": {"summary": "Against measurements on dense films and bulk glasses of oxides and oxynitrides, this method's mean error, and its root-mean-square error in a change, were: density 1% low and 5% (45 cases); Young's modulus 18% low and 21% (29 cases); index 1% high and 3% (34 cases); dielectric constant κ 3% low and 37% (76 cases); Tauc gap 13% low and 23% (31 cases, and 1 with no value). Over amorphous materials of all sorts, they were 1% high and 2% for 50 bond lengths, and 1% high and 13% for 53 coordination numbers. No formation energy or thermal conductivity was compared.", "properties": {"density": {"bar": "met", "least_change_taken_as_resolved": "12%"}, "Young's modulus": {"bar": "missed, with an error in a change of 21% (23% among films), against a bar of 11% and 64% for predicting no change", "least_change_taken_as_resolved": "26%"}, "refractive index": {"bar": "missed, with an error in a change of 4.1% among films, against a bar of 3.5% and 19% for predicting no change", "least_change_taken_as_resolved": "7%"}, "dielectric constant κ": {"bar": "missed, with an error in a change of 37% (45% among films), against a bar of 15% and 90% for predicting no change", "least_change_taken_as_resolved": "57%"}, "Tauc gap": {"bar": "missed, with an error in a change of 23%, against a bar of 9% and 39% for predicting no change", "least_change_taken_as_resolved": "26%"}, "mean bond length": {"bar": "missed, with an error in a change of 2.7% among films, against a bar of 2% and 22% for predicting no change", "least_change_taken_as_resolved": "4%"}, "mean coordination number": {"bar": "missed, with an error in a change of 13% (15% among films), against a bar of 10% and 69% for predicting no change", "least_change_taken_as_resolved": "17%"}}}, "atoms_in_the_cell": {"Al": 25, "O": 62, "Si": 5, "Ti": 2, "Y": 7}, "density_g_per_cm3": 3.528, "youngs_modulus_gpa": 113.049, "mean_coordination": 4.872, "mean_bond_length_angstrom": 1.911, "formation_energy_ev_per_atom": -3.305, "static_dielectric_constant": 10.128, "refractive_index": 1.745, "tauc_gap_ev": 5.667, "bulk_modulus_gpa": 91.302, "shear_modulus_gpa": 43.694, "electronic_dielectric_constant": 2.986, "hse06_gap_between_levels_at_gamma_ev": 5.486, "failures": [], "structure_from_the_learned_potential": {"cubic_cell_side_angstrom": 10.603, "positions_angstrom": {"Al": [[0.39, 2.22, 9.949], [2.421, 4.091, 1.157], [6.788, 4.564, 6.591], [8.662, 2.125, 6.53], [8.941, 6.186, 5.561], [5.224, 1.979, 6.272], [8.903, 9.493, 6.604], [10.498, 9.977, 9.222], [4.831, 0.368, 4.033], [3.651, 8.145, 5.249], [2.421, 9.181, 0.419], [0.279, 4.896, 3.341], [6.343, 6.839, 4.351], [9.085, 0.711, 1.358], [6.064, 0.602, 1.385], [5.663, 5.435, 1.624], [8.136, 8.871, 0.636], [3.254, 6.438, 1.469], [9.513, 4.577, 8.246], [8.947, 8.733, 3.562], [0.016, 7.176, 8.002], [1.653, 4.976, 9.138], [5.329, 8.255, 10.541], [8.549, 6.128, 2.404], [1.98, 10.259, 4.865]], "O": [[9.552, 3.04, 9.298], [5.369, 3.772, 5.989], [4.903, 1.59, 0.151], [4.931, 7.076, 1.207], [9.44, 6.127, 7.222], [5.575, 10.103, 8.342], [5.646, 0.219, 5.758], [2.426, 5.728, 0.029], [9.962, 5.117, 1.691], [4.37, 1.961, 4.587], [6.447, 9.585, 0.561], [9.076, 1.451, 3.208], [1.717, 8.479, 4.982], [6.616, 7.374, 9.708], [7.45, 8.625, 6.922], [10.253, 1.862, 0.882], [8.253, 5.168, 9.522], [3.575, 9.772, 4.326], [9.238, 5.432, 3.989], [10.221, 2.011, 5.627], [2.496, 0.333, 0.416], [0.885, 0.531, 3.838], [4.452, 0.384, 2.204], [8.987, 10.138, 10.214], [0.786, 0.875, 8.888], [0.851, 5.986, 4.824], [2.884, 2.526, 1.857], [8.761, 9.747, 2.098], [0.172, 6.066, 9.4], [1.949, 0.227, 6.48], [7.534, 1.49, 0.81], [5.455, 8.164, 4.998], [7.706, 7.485, 3.382], [7.208, 5.963, 5.615], [9.669, 7.934, 5.336], [5.811, 4.858, 10.429], [3.928, 8.721, 6.914], [1.682, 3.425, 10.205], [7.496, 1.946, 5.22], [3.803, 1.884, 7.549], [1.559, 6.932, 7.286], [10.093, 8.896, 7.86], [0.892, 8.872, 10.173], [5.491, 5.663, 3.444], [0.461, 3.185, 3.424], [10.503, 7.876, 3.071], [8.813, 7.331, 0.984], [6.574, 0.47, 3.206], [8.553, 10.066, 4.785], [8.409, 3.823, 6.935], [6.364, 2.266, 7.843], [0.655, 4.173, 7.759], [7.355, 5.001, 1.813], [1.796, 5.324, 2.401], [3.093, 4.785, 8.047], [2.345, 3.878, 5.487], [4.031, 4.732, 1.736], [3.507, 6.333, 5.305], [2.348, 7.944, 1.646], [3.804, 8.874, 9.991], [6.115, 5.29, 8.033], [8.67, 0.545, 7.385]], "Si": [[3.571, 1.283, 1.137], [0.517, 7.536, 4.546], [7.839, 0.826, 4.152], [10.553, 1.828, 4.024], [6.759, 5.78, 9.439]], "Ti": [[2.314, 5.53, 6.403], [5.775, 9.222, 6.683]], "Y": [[8.626, 3.681, 0.616], [7.16, 0.695, 9.058], [4.764, 3.564, 8.775], [3.317, 10.332, 8.228], [1.668, 2.377, 6.858], [4.024, 4.107, 4.111], [0.435, 6.922, 0.838]]}}, "structure_relaxed_by_dft": {"cubic_cell_side_angstrom": 10.592, "positions_angstrom": {"Al": [[0.392, 2.218, 9.941], [2.414, 4.088, 1.162], [6.773, 4.554, 6.581], [8.653, 2.127, 6.521], [8.93, 6.181, 5.562], [5.21, 1.983, 6.262], [8.9, 9.481, 6.591], [10.49, 9.969, 9.205], [4.826, 0.36, 4.027], [3.65, 8.138, 5.244], [2.421, 9.173, 0.417], [0.289, 4.898, 3.344], [6.332, 6.828, 4.351], [9.074, 0.711, 1.354], [6.052, 0.602, 1.377], [5.66, 5.42, 1.624], [8.128, 8.863, 0.634], [3.254, 6.433, 1.476], [9.503, 4.571, 8.243], [8.935, 8.725, 3.558], [0.023, 7.171, 8.002], [1.657, 4.98, 9.129], [5.325, 8.246, 10.535], [8.548, 6.123, 2.401], [1.976, 10.246, 4.847]], "O": [[9.531, 3.022, 9.286], [5.361, 3.77, 5.96], [4.883, 1.615, 0.152], [4.932, 7.064, 1.207], [9.45, 6.118, 7.212], [5.572, 10.105, 8.335], [5.639, 0.221, 5.751], [2.422, 5.727, 0.031], [9.966, 5.112, 1.693], [4.352, 1.951, 4.577], [6.44, 9.575, 0.561], [9.06, 1.46, 3.2], [1.717, 8.469, 4.988], [6.604, 7.364, 9.694], [7.447, 8.609, 6.916], [10.252, 1.852, 0.885], [8.249, 5.162, 9.507], [3.571, 9.756, 4.311], [9.237, 5.437, 3.99], [10.206, 2.014, 5.613], [2.486, 0.334, 0.407], [0.872, 0.522, 3.825], [4.443, 0.386, 2.195], [8.984, 10.126, 10.204], [0.787, 0.877, 8.872], [0.861, 5.977, 4.825], [2.863, 2.524, 1.874], [8.746, 9.739, 2.098], [0.169, 6.056, 9.393], [1.95, 0.226, 6.463], [7.521, 1.492, 0.804], [5.452, 8.164, 4.986], [7.695, 7.474, 3.381], [7.199, 5.961, 5.616], [9.656, 7.931, 5.333], [5.819, 4.844, 10.425], [3.932, 8.71, 6.91], [1.682, 3.424, 10.198], [7.483, 1.952, 5.217], [3.792, 1.882, 7.54], [1.571, 6.919, 7.296], [10.087, 8.887, 7.847], [0.899, 8.861, 10.148], [5.479, 5.652, 3.442], [0.472, 3.187, 3.424], [10.492, 7.865, 3.069], [8.801, 7.323, 0.983], [6.56, 0.471, 3.2], [8.546, 10.058, 4.779], [8.396, 3.826, 6.927], [6.349, 2.273, 7.834], [0.652, 4.158, 7.768], [7.352, 4.991, 1.824], [1.808, 5.329, 2.414], [3.099, 4.778, 8.046], [2.344, 3.878, 5.494], [4.033, 4.712, 1.716], [3.51, 6.332, 5.294], [2.35, 7.943, 1.646], [3.803, 8.864, 9.981], [6.097, 5.273, 8.023], [8.664, 0.544, 7.368]], "Si": [[3.553, 1.29, 1.139], [0.518, 7.525, 4.548], [7.826, 0.828, 4.148], [10.539, 1.828, 4.008], [6.752, 5.77, 9.422]], "Ti": [[2.332, 5.525, 6.402], [5.776, 9.216, 6.686]], "Y": [[8.614, 3.674, 0.62], [7.166, 0.71, 9.046], [4.747, 3.542, 8.8], [3.31, 10.325, 8.215], [1.658, 2.368, 6.859], [4.005, 4.093, 4.095], [0.439, 6.918, 0.834]]}}, "run_times": ["melt and quench on the learned potential PET-MAD-S 1.6 (with VASP's single points, to correct its pressure), 6 runs (101 atoms): 3,012 to 7,592 s each on 4 vCPUs (AMD EPYC, Intel Xeon).", "r²SCAN+rVV10 relaxation in VASP, 6 runs (101 atoms): 263 to 1,349 s each on 16 vCPUs (AMD EPYC, Intel Xeon).", "r²SCAN response to a field in VASP, 4 runs (101 atoms): 746 to 1,337 s each on 16 vCPUs (AMD EPYC, Intel Xeon).", "r²SCAN+rVV10 force constants in VASP, 4 runs (101 atoms): 400 to 896 s each on 16 vCPUs (AMD EPYC, Intel Xeon).", "r²SCAN+rVV10 elastic constants in VASP, 6 runs (101 atoms): 685 to 1,160 s each on 16 vCPUs (AMD EPYC).", "HSE06 levels in VASP, 4 runs (101 atoms): 110 to 180 s each on 16 vCPUs (AMD EPYC, Intel Xeon).", "r²SCAN optical spectrum in VASP, 4 runs (101 atoms): 533 to 979 s each on 16 vCPUs (AMD EPYC)."]}